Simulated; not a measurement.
{"material": "Pt(111) on OsO₂(110) (rutile structure)", "family": "metal films on metallic oxides", "design": {"metal": "Pt(111)", "substrate": "OsO2(110)"}, "interface": "Pt(111) on OsO₂(110) (rutile structure)", "metal_structure": "fcc", "model": "A clean film on a clean face, at 0 K. It is strained to a common cell with at least six of its atoms to a layer, and never to a smaller one or a multiple of that, even where the two lattices match, so it usually meets the face at many different sites. The work of adhesion is the work to part them, or twice the metal's surface energy if that is less. The contact angle follows from it by the Young–Dupré equation.", "method": "r²SCAN+rVV10 with PAW at 450 eV, in the DFT code. The learned potential PET-MAD searched for the face's reconstruction and the film's placing, and DFT relaxed the lowest that it found, with the ceramic's lower half held and the film's outer layers rigid. There is no dipole correction. Each material's crystal and surface energy, and an insulator's band edges, were calculated once beforehand, and aren't among this design's timed runs.", "check_against_measurements": {"summary": "No measurement of wetting was found for these crystals, so the values are unchecked. On insulating oxides and halides, the same method's changes were 0.73 J/m² off, against 0.84 for predicting none.", "properties": {}}, "caution": "Some of these results are doubtful; see the notes after them.", "work_of_adhesion_J_per_m2": 2.01, "work_to_part_J_per_m2": 2.01, "work_to_part_before_sides_relax_J_per_m2": 2.71, "work_to_part_by_PET_MAD_J_per_m2": 1.29, "given_back_as_sides_relax_J_per_m2": {"film": 0.23, "ceramic": 0.47}, "contact_angle_degrees": 93, "metal_surface_energy_J_per_m2": 2.1, "ceramic_surface_energy_mean_of_both_faces_J_per_m2": 2.04, "first_layer_above_highest_ceramic_atom_angstrom": 1.76, "first_layer_to_nearest_ceramic_atom": {"Pt–O": {"least_angstrom": 2.01, "mean_angstrom": 2.58, "film_atoms": 12, "film_atoms_near_the_least": 4, "near_means_within_angstrom": 0.35}, "Pt–Os": {"least_angstrom": 2.56, "mean_angstrom": 3.05, "film_atoms": 12, "film_atoms_near_the_least": 4, "near_means_within_angstrom": 0.35}}, "in_the_top_angstrom_of_a_cell_of_the_bare_face": "1 O", "area_angstrom2": 80.4, "film_principal_strains": [0.0563, -0.0499], "angle_as_laid_between_film_shortest_in_plane_bond_and_face_shortest_repeat_degrees": 21.5, "k_mesh": [4, 2, 1], "crystals": ["OsO₂ is indexed in P42/mnm, with a = 4.453 Å, c = 3.190 Å, as DFT relaxed it. It started from the Crystallography Open Database's entry 9007542, which PET-MAD relaxed first."], "structure_relaxed_by_PET_MAD": {"cell_angstrom": [[-6.298, 3.19, 0.0], [-6.298, -9.571, 0.0], [0.0, 0.0, 28.252]], "elements": ["O", "O", "O", "O", "Os", "Os", "Os", "Os", "Os", "Os", "Os", "Os", "O", "O", "O", "O", "O", "O", "O", "O", "O", "O", "O", "O", "O", "O", "O", "O", "Os", "Os", "Os", "Os", "Os", "Os", "Os", "Os", "O", "O", "O", "O", "O", "O", "O", "O", "O", "O", "O", "O", "O", "O", "O", "O", "Os", "Os", "Os", "Os", "Os", "Os", "Os", "Os", "O", "O", "O", "O", "O", "O", "O", "O", "O", "O", "O", "O", "Pt", "Pt", "Pt", "Pt", "Pt", "Pt", "Pt", "Pt", "Pt", "Pt", "Pt", "Pt", "Pt", "Pt", "Pt", "Pt", "Pt", "Pt", "Pt", "Pt", "Pt", "Pt", "Pt", "Pt", "Pt", "Pt", "Pt", "Pt", "Pt", "Pt", "Pt", "Pt", "Pt", "Pt", "Pt", "Pt", "Pt", "Pt", "Pt", "Pt", "Pt", "Pt", "Pt", "Pt", "Pt", "Pt", "Pt", "Pt"], "positions_angstrom": [[-9.45, -6.38, 5.5], [-9.45, -3.189, 5.5], [-3.152, 0.001, 5.5], [-3.152, -3.189, 5.5], [-6.301, -6.379, 6.724], [-6.301, -3.189, 6.724], [-0.003, 0.001, 6.724], [-6.301, 0.001, 6.724], [-9.45, -4.784, 6.574], [-3.152, -4.784, 6.574], [-3.152, 1.596, 6.574], [-3.152, -1.594, 6.574], [-11.404, -4.784, 6.613], [-5.106, -4.784, 6.613], [-5.106, 1.596, 6.613], [-5.106, -1.594, 6.613], [-7.496, -4.784, 6.614], [-7.496, -1.594, 6.614], [-7.496, -7.975, 6.614], [-1.198, -1.594, 6.614], [-9.449, -6.38, 7.866], [-9.449, -3.189, 7.866], [-3.151, 0.001, 7.866], [-3.151, -3.189, 7.866], [-6.298, -6.38, 8.607], [-6.298, -3.19, 8.607], [-0.0, 0.0, 8.607], [-6.298, 0.0, 8.607], [-9.447, -6.381, 9.802], [-9.447, -3.19, 9.802], [-3.149, 0.0, 9.802], [-3.149, -3.19, 9.802], [-6.298, -4.786, 9.802], [-6.298, -1.595, 9.802], [-6.298, -7.976, 9.802], [-6.298, 1.595, 9.802], [-8.239, -4.786, 9.802], [-8.239, -1.595, 9.802], [-8.239, -7.976, 9.802], [-1.941, -1.595, 9.802], [-10.654, -4.786, 9.802], [-4.356, -4.786, 9.802], [-4.356, 1.595, 9.802], [-4.356, -1.595, 9.802], [-6.288, -6.382, 11.034], [-6.295, -3.188, 11.084], [0.002, -0.002, 11.068], [-6.307, 0.004, 11.038], [-9.442, -6.389, 11.698], [-9.446, -3.164, 11.747], [-3.159, -0.003, 11.708], [-3.158, -3.208, 11.754], [-6.29, -6.404, 13.03], [-6.309, -3.19, 13.098], [-0.003, -0.003, 13.105], [-6.325, 0.02, 13.043], [-9.444, -4.807, 12.894], [-3.16, -4.783, 13.023], [-3.153, 1.591, 12.882], [-3.168, -1.574, 12.92], [-11.386, -4.807, 12.96], [-5.116, -4.794, 13.052], [-5.099, 1.584, 12.949], [-5.118, -1.559, 13.0], [-7.494, -4.819, 12.979], [-7.5, -1.585, 13.054], [-7.503, -7.977, 12.94], [-1.224, -1.57, 12.98], [-9.412, -6.417, 14.031], [-9.48, -3.31, 14.087], [-3.158, 0.046, 14.082], [-3.149, -3.08, 14.1], [-8.11, -1.715, 16.109], [-11.829, 1.051, 15.849], [-9.125, 0.8, 16.05], [-9.838, -3.94, 16.022], [-13.418, -1.03, 15.818], [-10.846, -1.471, 16.115], [-11.466, -6.763, 15.729], [-15.042, -3.294, 15.943], [-12.456, -3.584, 15.56], [-12.817, -9.164, 15.572], [-16.536, -6.104, 15.989], [-13.856, -5.923, 15.778], [-9.41, -0.766, 18.333], [-6.751, -0.915, 18.254], [-10.438, 1.894, 18.226], [-11.054, -3.212, 18.279], [-8.39, -3.442, 18.289], [-12.069, -0.463, 18.285], [-12.588, -5.505, 18.108], [-10.002, -5.809, 18.184], [-13.665, -2.872, 18.156], [-14.106, -7.846, 18.14], [-11.501, -8.191, 18.129], [-15.179, -5.238, 18.205], [-10.649, 0.241, 20.486], [-8.025, -0.024, 20.486], [-5.401, -0.29, 20.486], [-12.224, -2.151, 20.486], [-9.6, -2.417, 20.486], [-6.976, -2.683, 20.486], [-13.798, -4.544, 20.486], [-11.174, -4.81, 20.486], [-8.55, -5.076, 20.486], [-15.372, -6.937, 20.486], [-12.748, -7.203, 20.486], [-10.124, -7.469, 20.486], [-8.2, -1.708, 22.752], [-11.874, 1.216, 22.752], [-9.25, 0.95, 22.752], [-9.774, -4.101, 22.752], [-13.448, -1.176, 22.752], [-10.824, -1.442, 22.752], [-11.349, -6.494, 22.752], [-15.023, -3.569, 22.752], [-12.398, -3.835, 22.752], [-12.923, -8.886, 22.752], [-16.597, -5.962, 22.752], [-13.973, -6.228, 22.752]]}, "structure_relaxed_by_DFT": {"cell_angstrom": [[-6.298, 3.19, 0.0], [-6.298, -9.571, 0.0], [0.0, 0.0, 28.252]], "elements": ["O", "O", "O", "O", "Os", "Os", "Os", "Os", "Os", "Os", "Os", "Os", "O", "O", "O", "O", "O", "O", "O", "O", "O", "O", "O", "O", "O", "O", "O", "O", "Os", "Os", "Os", "Os", "Os", "Os", "Os", "Os", "O", "O", "O", "O", "O", "O", "O", "O", "O", "O", "O", "O", "O", "O", "O", "O", "Os", "Os", "Os", "Os", "Os", "Os", "Os", "Os", "O", "O", "O", "O", "O", "O", "O", "O", "O", "O", "O", "O", "Pt", "Pt", "Pt", "Pt", "Pt", "Pt", "Pt", "Pt", "Pt", "Pt", "Pt", "Pt", "Pt", "Pt", "Pt", "Pt", "Pt", "Pt", "Pt", "Pt", "Pt", "Pt", "Pt", "Pt", "Pt", "Pt", "Pt", "Pt", "Pt", "Pt", "Pt", "Pt", "Pt", "Pt", "Pt", "Pt", "Pt", "Pt", "Pt", "Pt", "Pt", "Pt", "Pt", "Pt", "Pt", "Pt", "Pt", "Pt"], "positions_angstrom": [[-9.45, -6.38, 5.5], [-9.45, -3.189, 5.5], [-3.152, 0.001, 5.5], [-3.152, -3.189, 5.5], [-6.301, -6.379, 6.724], [-6.301, -3.189, 6.724], [-0.003, 0.001, 6.724], [-6.301, 0.001, 6.724], [-9.45, -4.784, 6.574], [-3.152, -4.784, 6.574], [-3.152, 1.596, 6.574], [-3.152, -1.594, 6.574], [-11.404, -4.784, 6.613], [-5.106, -4.784, 6.613], [-5.106, 1.596, 6.613], [-5.106, -1.594, 6.613], [-7.496, -4.784, 6.614], [-7.496, -1.594, 6.614], [-7.496, -7.975, 6.614], [-1.198, -1.594, 6.614], [-9.449, -6.38, 7.866], [-9.449, -3.189, 7.866], [-3.151, 0.001, 7.866], [-3.151, -3.189, 7.866], [-6.298, -6.38, 8.607], [-6.298, -3.19, 8.607], [-0.0, 0.0, 8.607], [-6.298, 0.0, 8.607], [-9.447, -6.381, 9.802], [-9.447, -3.19, 9.802], [-3.149, 0.0, 9.802], [-3.149, -3.19, 9.802], [-6.298, -4.786, 9.802], [-6.298, -1.595, 9.802], [-6.298, -7.976, 9.802], [-6.298, 1.595, 9.802], [-8.239, -4.786, 9.802], [-8.239, -1.595, 9.802], [-8.239, -7.976, 9.802], [-1.941, -1.595, 9.802], [-10.654, -4.786, 9.802], [-4.356, -4.786, 9.802], [-4.356, 1.595, 9.802], [-4.356, -1.595, 9.802], [-6.292, -6.388, 11.017], [-6.297, -3.19, 11.073], [0.0, -0.003, 11.054], [-6.304, 0.005, 11.021], [-9.436, -6.394, 11.676], [-9.452, -3.157, 11.727], [-3.165, -0.011, 11.686], [-3.152, -3.226, 11.733], [-6.29, -6.403, 13.026], [-6.305, -3.195, 13.132], [-0.002, -0.007, 13.138], [-6.317, 0.012, 13.035], [-9.446, -4.813, 12.854], [-3.156, -4.789, 13.002], [-3.15, 1.585, 12.843], [-3.159, -1.581, 12.881], [-11.382, -4.811, 12.944], [-5.114, -4.803, 13.055], [-5.088, 1.582, 12.922], [-5.106, -1.569, 12.989], [-7.5, -4.818, 12.97], [-7.495, -1.588, 13.048], [-7.506, -7.985, 12.92], [-1.223, -1.576, 12.964], [-9.401, -6.421, 13.988], [-9.487, -3.306, 14.034], [-3.15, 0.033, 14.044], [-3.145, -3.098, 14.049], [-8.131, -1.733, 15.996], [-11.824, 1.028, 15.758], [-9.144, 0.768, 15.96], [-9.829, -3.952, 15.936], [-13.435, -1.05, 15.742], [-10.839, -1.496, 16.009], [-11.478, -6.836, 15.652], [-15.07, -3.329, 15.891], [-12.45, -3.592, 15.558], [-12.823, -9.185, 15.569], [-16.525, -6.116, 15.931], [-13.844, -5.914, 15.699], [-9.418, -0.766, 18.231], [-6.758, -0.92, 18.15], [-10.456, 1.881, 18.13], [-11.062, -3.197, 18.184], [-8.387, -3.43, 18.186], [-12.071, -0.454, 18.184], [-12.585, -5.504, 18.026], [-10.012, -5.794, 18.106], [-13.659, -2.858, 18.076], [-14.108, -7.859, 18.037], [-11.505, -8.189, 18.055], [-15.175, -5.24, 18.118], [-10.648, 0.288, 20.371], [-8.024, 0.022, 20.371], [-5.4, -0.244, 20.371], [-12.223, -2.105, 20.371], [-9.599, -2.371, 20.371], [-6.975, -2.637, 20.371], [-13.797, -4.498, 20.371], [-11.173, -4.764, 20.371], [-8.549, -5.03, 20.371], [-15.372, -6.891, 20.371], [-12.748, -7.156, 20.371], [-10.124, -7.422, 20.371], [-8.199, -1.662, 22.638], [-11.873, 1.262, 22.638], [-9.249, 0.997, 22.638], [-9.774, -4.055, 22.638], [-13.447, -1.13, 22.638], [-10.823, -1.396, 22.638], [-11.348, -6.447, 22.638], [-15.022, -3.523, 22.638], [-12.398, -3.789, 22.638], [-12.922, -8.84, 22.638], [-16.596, -5.916, 22.638], [-13.972, -6.182, 22.638]]}, "notes_on_the_results": {"known_limit": "There is no Hubbard U, and no spin unless the metal is a magnet, so the oxide's metal ions at the cut face may be poorly described. "}, "run_times": ["search of a film's placings with PET-MAD (120 atoms): 118 s on 16 vCPUs (AMD EPYC).", "r²SCAN+rVV10 relaxation of a slab, 5 runs (48 to 120 atoms): 37 to 346 s each on 16 vCPUs (AMD EPYC, Intel Xeon)."]}